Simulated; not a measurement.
{"formula": "Bi2TiO5", "space_group": "Pnma", "property": "surface energy and band edges", "of": {"face": "(0 0 1)", "termination": "Bi, with O at 0.25 Å and O at 1.70 Å beneath it as cut"}, "method": {"name": "r²SCAN on a slab, with HSE06 for the band edges that are marked so", "program": "dft", "known_error": "In our tests on ten faces, ionisation energies were on average 0.4 eV off in HSE06 and 0.8 in r²SCAN, and up to 1.1 and 1.7 too low (MgO), and seven faces' affinities 0.3 and 0.4 eV off on average, and up to 0.9 and 1.2; the surface energy is untested."}, "notes": ["The cut isn't flat, but goes round some atoms.", "The slab is bare and stoichiometric. A learned potential (PET-OMat) chose its cut and starting positions, from which r²SCAN relaxed it, with its middle held. A reconstruction may have been missed.", "The remaining notes are on the crystal's structure and ground state.", "With spin–orbit coupling a gap in r²SCAN is usually too narrow, so it needn't be nearer the real one than the gap without."], "caution": "The crystal's structure or ground state is in some doubt; see the notes after the results.", "structure": {"cell": {"a": 11.313, "b": 3.913, "c": 11.049}, "sites": [["Bi", "4c", 0.0807, 0.25, 0.2168], ["Bi", "4c", 0.1386, 0.25, 0.552], ["Ti", "4c", 0.2101, 0.25, 0.8639], ["O", "4c", 0.0107, 0.25, 0.3976], ["O", "4c", 0.0609, 0.25, 0.8159], ["O", "4c", 0.2546, 0.25, 0.0293], ["O", "4c", 0.2525, 0.25, 0.3725], ["O", "4c", 0.3134, 0.25, 0.7308]], "relaxed_in": "r²SCAN", "starting_structure": "a calculated one from the Alexandria database", "slab": {"atoms": 64, "thickness_A": 22.1, "surface_cell": {"a": 3.91, "b": 11.31, "gamma": 90.0}}}, "values": {"surface_energy_J_per_m2": 0.37, "ionisation_energy_eV": 4.99, "electron_affinity_eV": 2.09, "ionisation_energy_hse06_eV": 5.44, "electron_affinity_hse06_eV": 1.69, "gap_at_face_eV": 2.91, "tensile_surface_stress_averaged_over_directions_N_per_m": 0.2, "outer_atoms_move_out_from_slab_middle_A": {"Bi": -0.24}}, "ground_state": {"method": "r²SCAN", "program": "dft", "energy_above_hull_meV_per_atom": 37, "magnetic_order": "none"}, "notes_on_the_results": {"notes": ["The cut breaks 9.0 Bi–O (2.64 Å) bonds per nm², besides 9.0 Bi–O (2.80 to 2.86 Å) contacts, for the two new faces together.", "The values leave out spin–orbit coupling, which takes the crystal's gap from 2.91 to 2.61 eV, and can move both band edges.", "The remaining notes are on the crystal's structure and ground state.", "Another structure of this formula, one from the Materials Project in space group Cmc2_1, lies 23 meV per atom below the crystal.", "The ground state's band edges weren't searched for again with spin–orbit coupling, so its gap with that may be too wide.", "Without spin–orbit coupling, a wide gap in r²SCAN of an oxide of Bi is typically within about 10% of the measured edge of absorption."]}, "run_times": {"this_property": ["The learned potential PET-OMat, first guess at the structure, which DFT may not use (32 atoms): 18 s on 4 vCPUs (AMD EPYC).", "The learned potential PET-OMat, screening and relaxations of candidate slabs, 3 runs (at most 128 atoms): from 87 s (1 face) to 16 min (13 faces) on 16 vCPUs (AMD EPYC), summing to 27 min.", "r²SCAN relaxation in a fixed cell, 8 runs (10 k-points, cell with vacuum): from 19 s (32 atoms, 8 steps) to 2.0 min (96 atoms, 12 steps) on 16 vCPUs (AMD EPYC), summing to 6.9 min.", "r²SCAN single point, 7 runs (32 atoms): from 23 s to 31 s (both of those: 36 k-points) on 4 vCPUs (AMD EPYC), summing to 3.1 min.", "r²SCAN single point, 8 runs (cell with vacuum): from 14 s (64 atoms, 4 k-points) to 73 s (96 atoms, 12 k-points) on 16 vCPUs (AMD EPYC), summing to 4.3 min.", "r²SCAN single point with band energies, 4 runs (12 k-points, bands at 21 k-points, cell with vacuum): from 49 s (64 atoms) to 1.9 min (96 atoms) on 16 vCPUs (AMD EPYC), summing to 5.2 min.", "r²SCAN single point with band energies (32 atoms, 24 k-points, bands at 1 k-point): 16 s on 4 vCPUs (AMD EPYC).", "HSE06 single point with band energies (32 atoms, 24 k-points, bands at 1 k-point): 36 s on 32 vCPUs (AMD EPYC).", "HSE06 single point, 4 runs (cell with vacuum): from 56 s (32 atoms, 8 k-points) to 1.8 min (64 atoms, 4 k-points) on 16 vCPUs (AMD EPYC), summing to 5.4 min.", "Together these used 13 vCPU-hours.", "These runs were for 4 cuts of its faces together."]}}